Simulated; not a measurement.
{"material": "amorphous Y₀.₆Zr₀.₄O₁.₇ on Si", "family": "amorphous insulators on silicon, germanium and other cubic channels", "design": {"channel": "Si", "host": "Y", "guest": "Zr", "share": 0.4, "nitrogen": 0}, "what": "one periodic stack of amorphous Y₀.₆Zr₀.₄O₁.₇ and Si(001), with two interfaces", "formula": "Y24Zr16O84Si88", "method": "A stack is periodic, with two abrupt interfaces on Si(001), and has no native oxide, interlayer, hydrogen or fixed charge. The insulator has just enough extra anions to take the electrons of the faces' cut bonds. The insulator was melted and quenched between the faces by the learned potential PET-MAD, with every mass set to 25 u, under restraints that keep the channel whole, its back bonds free of anions, the anions apart and the film unpolarised. Then r²SCAN relaxed it for up to about eight steps at one k-point, with the channel's inner planes held, and lined up the two sides by the potentials at their atoms. The insulator's edges are medians over 6 cells of the glass alone, which PET-MAD quenched and r²SCAN relaxed. They are from PBE0 with 1/ε∞ of exact exchange, in one snapshot of PET-MAD's zero-point and 300 K vibrations. The channel's edges are HSE06's at r²SCAN's lattice, with the valence edge raised as spin–orbit coupling raises r²SCAN's. The code is our DFT code, but for the channel's lattice and spin–orbit shift and the glass's ε∞, which are VASP's.", "check_against_measurements": {"summary": "This method failed its check, against internal photoemission from one group on 12 channels and photoemission from seven groups on silicon. Between channels, a change in the insulator's conduction edge over the channel's valence edge was 0.68 eV off (root mean square), where 0.5 was allowed and predicting no change gives 0.70. A change of insulator was 0.69 eV off for electrons, against 0.64, and 0.87 for holes, against 0.92. Without silica, both were about twice as far off as predicting no change. Against internal photoemission, the conduction edges of insulators other than silica lay 0.5 eV too low on silicon, on average, and 0.5 eV too high on germanium. Barriers for holes were 0.7 eV too high on average, and Al₂O₃'s and HfO₂'s on silicon 0.9 to 2.3 eV too high. Nine of the alloy channels weren't compared, SiGe among them. The channel's gap, which the barrier for electrons subtracts, is unchecked, as are the density, the permittivity and the bonds.", "properties": {}}, "caveats": ["The potential feels no long-range field, and it sets where the ions near the interface end up, and so the interface's dipole. Melting eight pairs again in r²SCAN moved their mean barriers by up to 0.7 eV, and the standard errors leave that out.", "A stack has a gap if r²SCAN gives it over 0.3 eV at its one k-point. The others are averaged in, and the mean is unsound if they are the majority.", "By our own rule, a cell is partly crystallised if its cations' strongest Bragg peak is over half a perfect crystal's. Glassy ones have 0.15 to 0.4 of it, and some lie between.", "The hybrid's gaps of these glasses can miss those of real films by about 2 eV either way. Silica's is 9.9 eV against a measured 8.9 (Afanas'ev and Stesmans, 2000)."], "against_photoemission": "This very pair wasn't compared. In the check's Y₂O₃ on Si, the insulator's conduction edge over the channel's valence edge is 0.13 eV below the median of 2 series of measurements (whose values span 0.4 eV), and the barrier for holes is 0.14 eV below the median of 2 series of measurements (whose values span 0.8 eV). This design may miss by another amount.", "this_stack": {"electron_barrier_ev": 1.945, "hole_barrier_ev": 2.768, "r2scan_gap_at_one_k_point_ev": 1.249}, "mean_of_all_stacks": {"electron_barrier_ev": 1.809, "hole_barrier_ev": 2.905, "percent_with_a_gap": 90.0}, "partly_crystallised": false, "strongest_bragg_peak_of_the_cations": 0.371, "mean_atom_of_the_channel_faces": {"bonds_to_insulator_anions": 2.0, "bonds_to_insulator_cations": 0.0, "bonds_along_the_face": 0.0, "share_with_under_four_bonds": 0.0}, "largest_force_left_ev_angstrom": 0.039, "quench_ps": 13.8, "structure_from_learned_potential": {"lattice_angstrom": [[10.88, 0.0, 0.0], [0.0, 10.88, 0.0], [0.0, 0.0, 30.315]], "sites_fractional": [["Si", 0.9676, 0.9701, 0.455], ["Si", 0.2661, 0.2558, 0.4449], ["Si", 0.0255, 0.5273, 0.4494], ["Si", 0.2525, 0.7266, 0.4473], ["Si", 0.5084, 0.0156, 0.4466], ["Si", 0.7139, 0.2189, 0.4502], ["Si", 0.4763, 0.4589, 0.4507], ["Si", 0.7443, 0.7782, 0.4517], ["Si", 0.1214, 0.3739, 0.405], ["Si", 0.3764, 0.1246, 0.3998], ["Si", 0.1257, 0.875, 0.4085], ["Si", 0.3851, 0.6131, 0.4039], ["Si", 0.6177, 0.3626, 0.4035], ["Si", 0.8696, 0.1185, 0.4082], ["Si", 0.6225, 0.8818, 0.4011], ["Si", 0.8635, 0.6263, 0.4101], ["Si", 0.9951, 0.2466, 0.3614], ["Si", 0.2459, 0.9966, 0.3596], ["Si", 0.9962, 0.7478, 0.3622], ["Si", 0.2487, 0.498, 0.3591], ["Si", 0.4986, 0.2479, 0.3559], ["Si", 0.7519, 0.0018, 0.3581], ["Si", 0.5, 0.7485, 0.3591], ["Si", 0.7477, 0.4972, 0.3618], ["Si", 0.125, 0.125, 0.314], ["Si", 0.375, 0.375, 0.314], ["Si", 0.125, 0.625, 0.314], ["Si", 0.375, 0.875, 0.314], ["Si", 0.625, 0.125, 0.314], ["Si", 0.875, 0.375, 0.314], ["Si", 0.625, 0.625, 0.314], ["Si", 0.875, 0.875, 0.314], ["Si", 0.0, 0.0, 0.2692], ["Si", 0.25, 0.25, 0.2692], ["Si", 0.0, 0.5, 0.2692], ["Si", 0.25, 0.75, 0.2692], ["Si", 0.5, 0.0, 0.2692], ["Si", 0.75, 0.25, 0.2692], ["Si", 0.5, 0.5, 0.2692], ["Si", 0.75, 0.75, 0.2692], ["Si", 0.125, 0.375, 0.2243], ["Si", 0.375, 0.125, 0.2243], ["Si", 0.125, 0.875, 0.2243], ["Si", 0.375, 0.625, 0.2243], ["Si", 0.625, 0.375, 0.2243], ["Si", 0.875, 0.125, 0.2243], ["Si", 0.625, 0.875, 0.2243], ["Si", 0.875, 0.625, 0.2243], ["Si", 0.0, 0.25, 0.1794], ["Si", 0.25, 0.0, 0.1794], ["Si", 0.0, 0.75, 0.1794], ["Si", 0.25, 0.5, 0.1794], ["Si", 0.5, 0.25, 0.1794], ["Si", 0.75, 0.0, 0.1794], ["Si", 0.5, 0.75, 0.1794], ["Si", 0.75, 0.5, 0.1794], ["Si", 0.125, 0.125, 0.1346], ["Si", 0.375, 0.375, 0.1346], ["Si", 0.125, 0.625, 0.1346], ["Si", 0.375, 0.875, 0.1346], ["Si", 0.625, 0.125, 0.1346], ["Si", 0.875, 0.375, 0.1346], ["Si", 0.625, 0.625, 0.1346], ["Si", 0.875, 0.875, 0.1346], ["Si", 0.9977, 0.0007, 0.0886], ["Si", 0.2461, 0.257, 0.0918], ["Si", 0.9964, 0.5033, 0.0883], ["Si", 0.2483, 0.7508, 0.087], ["Si", 0.4982, 0.0015, 0.0891], ["Si", 0.7478, 0.2527, 0.086], ["Si", 0.501, 0.5012, 0.0875], ["Si", 0.7466, 0.7493, 0.0906], ["Si", 0.1275, 0.3808, 0.0445], ["Si", 0.3695, 0.134, 0.0483], ["Si", 0.1175, 0.8734, 0.0421], ["Si", 0.3764, 0.6269, 0.0411], ["Si", 0.6236, 0.3798, 0.0385], ["Si", 0.8746, 0.1249, 0.0411], ["Si", 0.618, 0.867, 0.0449], ["Si", 0.8692, 0.6302, 0.0437], ["Si", 0.0305, 0.2323, 1.0], ["Si", 0.2362, 0.0189, 0.0043], ["Si", 0.9715, 0.7684, 0.9952], ["Si", 0.2663, 0.4891, 0.9963], ["Si", 0.4659, 0.2731, 0.9991], ["Si", 0.7636, 0.9682, 0.0025], ["Si", 0.5145, 0.7323, 0.993], ["Si", 0.7347, 0.5278, 0.9936], ["O", 0.238, 0.4466, 0.5632], ["O", 0.7286, 0.2993, 0.5847], ["O", 0.832, 0.4737, 0.751], ["Y", 0.8787, 0.2002, 0.6248], ["O", 0.4683, 0.2938, 0.5714], ["Y", 0.4792, 0.0196, 0.9273], ["O", 0.3575, 0.3725, 0.982], ["O", 0.7631, 0.2846, 0.4938], ["O", 0.3279, 0.9589, 0.9696], ["O", 0.55, 0.6345, 0.7135], ["Y", 0.165, 0.6093, 0.5382], ["O", 0.27, 0.3976, 0.7809], ["O", 0.8738, 0.8804, 0.9805], ["O", 0.7787, 0.2581, 0.6895], ["O", 0.6488, 0.7623, 0.4927], ["Y", 0.8745, 0.3869, 0.5407], ["O", 0.0419, 0.2584, 0.6677], ["O", 0.2229, 0.173, 0.4869], ["O", 0.0989, 0.6134, 0.6048], ["O", 0.0057, 0.6927, 0.952], ["O", 0.9614, 0.752, 0.6576], ["O", 0.4492, 0.5118, 0.9051], ["O", 0.4742, 0.989, 0.8517], ["Y", 0.6248, 0.1238, 0.7], ["O", 0.132, 0.1215, 0.9821], ["O", 0.9557, 0.4752, 0.8614], ["O", 0.6088, 0.1153, 0.4707], ["Zr", 0.1177, 0.4271, 0.8247], ["Y", 0.1116, 0.168, 0.9046], ["Zr", 0.4256, 0.2946, 0.7662], ["Y", 0.4516, 0.6462, 0.6421], ["Zr", 0.1542, 0.7762, 0.6297], ["O", 0.0066, 0.3084, 0.583], ["Zr", 0.504, 0.7927, 0.5327], ["O", 0.7002, 0.6085, 0.8285], ["Y", 0.9444, 0.9158, 0.7023], ["O", 0.7533, 0.2272, 0.8059], ["O", 0.2944, 0.1985, 0.723], ["Zr", 0.6057, 0.1176, 0.8235], ["Zr", 0.5119, 0.6349, 0.7882], ["O", 0.8607, 0.8676, 0.4657], ["O", 0.3186, 0.4548, 0.6653], ["O", 0.2996, 0.7495, 0.4997], ["O", 0.6043, 0.7985, 0.7764], ["O", 0.9946, 0.3005, 0.7984], ["Zr", 0.7732, 0.7931, 0.8135], ["Y", 0.278, 0.2546, 0.5523], ["Y", 0.3891, 0.3191, 0.8963], ["Y", 0.663, 0.4577, 0.7036], ["O", 0.6505, 0.1138, 0.8889], ["Zr", 0.2897, 0.984, 0.8451], ["O", 0.6569, 0.7381, 0.6441], ["O", 0.683, 0.9953, 0.9583], ["O", 0.4974, 0.214, 0.9514], ["Y", 0.9511, 0.0858, 0.8106], ["O", 0.4833, 0.895, 0.6894], ["O", 0.542, 0.5017, 0.4946], ["Y", 0.1285, 0.7489, 0.8082], ["O", 0.8097, 0.0739, 0.5701], ["O", 0.2984, 0.0559, 0.5655], ["O", 0.7384, 0.8051, 0.8824], ["Y", 0.9454, 0.3117, 0.7273], ["O", 0.3094, 0.1186, 0.8991], ["O", 0.8237, 0.5539, 0.6713], ["Y", 0.2362, 0.5398, 0.727], ["O", 0.0199, 0.0036, 0.5042], ["O", 0.0187, 0.0908, 0.7327], ["O", 0.7525, 0.9829, 0.8239], ["Y", 0.8029, 0.419, 0.8184], ["Y", 0.4009, 0.9755, 0.6208], ["Y", 0.1327, 0.4172, 0.6291], ["O", 0.4703, 0.2604, 0.8319], ["O", 0.3626, 0.3617, 0.4649], ["Zr", 0.777, 0.9874, 0.8971], ["O", 0.2175, 0.5496, 0.9503], ["Zr", 0.4344, 0.3148, 0.6434], ["O", 0.5313, 0.1346, 0.6354], ["O", 0.0067, 0.4975, 0.5015], ["O", 0.7931, 0.504, 0.945], ["Zr", 0.812, 0.6708, 0.6182], ["O", 0.626, 0.6311, 0.9799], ["O", 0.2188, 0.9542, 0.6675], ["O", 0.1322, 0.0877, 0.8389], ["O", 0.9807, 0.0103, 0.6327], ["O", 0.4769, 0.7671, 0.9416], ["O", 0.783, 0.5447, 0.5708], ["O", 0.5441, 0.9367, 0.5681], ["O", 0.2449, 0.9143, 0.7865], ["Zr", 0.9473, 0.6216, 0.72], ["O", 0.9282, 0.0793, 0.8864], ["Zr", 0.9426, 0.9463, 0.5699], ["O", 0.0668, 0.565, 0.7781], ["Y", 0.6236, 0.1398, 0.5617], ["O", 0.819, 0.7555, 0.7408], ["O", 0.2706, 0.6963, 0.6763], ["Y", 0.5938, 0.4626, 0.5632], ["O", 0.8479, 0.8017, 0.5726], ["O", 0.1954, 0.5892, 0.8553], ["O", 0.1377, 0.6304, 0.4585], ["O", 0.4635, 0.6862, 0.8508], ["O", 0.1868, 0.344, 0.8808], ["Y", 0.6193, 0.6405, 0.8986], ["Y", 0.3068, 0.8465, 0.7251], ["O", 0.0828, 0.7672, 0.7321], ["Zr", 0.1694, 0.1338, 0.6849], ["O", 0.2636, 0.2306, 0.6294], ["Y", 0.2266, 0.9594, 0.5136], ["O", 0.0608, 0.4849, 0.6959], ["O", 0.5413, 0.4514, 0.7727], ["O", 0.3334, 0.79, 0.6006], ["O", 0.004, 0.3019, 0.9533], ["O", 0.244, 0.825, 0.8732], ["O", 0.3376, 0.6759, 0.768], ["O", 0.5196, 0.3056, 0.7038], ["O", 0.5243, 0.1241, 0.7624], ["O", 0.5516, 0.4649, 0.6358], ["Y", 0.0046, 0.5029, 0.9289], ["O", 0.4311, 0.9434, 0.4844], ["Zr", 0.3218, 0.655, 0.8952], ["Zr", 0.6435, 0.8059, 0.7076], ["O", 0.9506, 0.8459, 0.8142], ["O", 0.5118, 0.6478, 0.5709], ["O", 0.1139, 0.8443, 0.5655], ["O", 0.7474, 0.9641, 0.6988]]}, "structure_after_r2scan": {"lattice_angstrom": [[10.88, 0.0, 0.0], [0.0, 10.88, 0.0], [0.0, 0.0, 30.315]], "sites_fractional": [["Si", 0.973, 0.9702, 0.4549], ["Si", 0.2695, 0.2564, 0.445], ["Si", 0.0278, 0.5263, 0.4483], ["Si", 0.2507, 0.7286, 0.4467], ["Si", 0.5108, 0.0129, 0.446], ["Si", 0.7135, 0.2188, 0.4516], ["Si", 0.4778, 0.4608, 0.4513], ["Si", 0.7498, 0.7791, 0.4514], ["Si", 0.1241, 0.3734, 0.4049], ["Si", 0.378, 0.1243, 0.4], ["Si", 0.127, 0.8763, 0.4078], ["Si", 0.385, 0.6141, 0.4044], ["Si", 0.6195, 0.3637, 0.4045], ["Si", 0.872, 0.1203, 0.4098], ["Si", 0.6249, 0.8796, 0.4011], ["Si", 0.8653, 0.6259, 0.4101], ["Si", 0.9959, 0.247, 0.3613], ["Si", 0.2472, 0.998, 0.3592], ["Si", 0.997, 0.7478, 0.3618], ["Si", 0.2499, 0.4987, 0.3589], ["Si", 0.5004, 0.2489, 0.3563], ["Si", 0.753, 0.0032, 0.3586], ["Si", 0.5005, 0.7482, 0.359], ["Si", 0.7482, 0.4974, 0.3616], ["Si", 0.125, 0.125, 0.314], ["Si", 0.375, 0.375, 0.314], ["Si", 0.125, 0.625, 0.314], ["Si", 0.375, 0.875, 0.314], ["Si", 0.625, 0.125, 0.314], ["Si", 0.875, 0.375, 0.314], ["Si", 0.625, 0.625, 0.314], ["Si", 0.875, 0.875, 0.314], ["Si", 0.0, 0.0, 0.2692], ["Si", 0.25, 0.25, 0.2692], ["Si", 0.0, 0.5, 0.2692], ["Si", 0.25, 0.75, 0.2692], ["Si", 0.5, 0.0, 0.2692], ["Si", 0.75, 0.25, 0.2692], ["Si", 0.5, 0.5, 0.2692], ["Si", 0.75, 0.75, 0.2692], ["Si", 0.125, 0.375, 0.2243], ["Si", 0.375, 0.125, 0.2243], ["Si", 0.125, 0.875, 0.2243], ["Si", 0.375, 0.625, 0.2243], ["Si", 0.625, 0.375, 0.2243], ["Si", 0.875, 0.125, 0.2243], ["Si", 0.625, 0.875, 0.2243], ["Si", 0.875, 0.625, 0.2243], ["Si", 0.0, 0.25, 0.1794], ["Si", 0.25, 0.0, 0.1794], ["Si", 0.0, 0.75, 0.1794], ["Si", 0.25, 0.5, 0.1794], ["Si", 0.5, 0.25, 0.1794], ["Si", 0.75, 0.0, 0.1794], ["Si", 0.5, 0.75, 0.1794], ["Si", 0.75, 0.5, 0.1794], ["Si", 0.125, 0.125, 0.1346], ["Si", 0.375, 0.375, 0.1346], ["Si", 0.125, 0.625, 0.1346], ["Si", 0.375, 0.875, 0.1346], ["Si", 0.625, 0.125, 0.1346], ["Si", 0.875, 0.375, 0.1346], ["Si", 0.625, 0.625, 0.1346], ["Si", 0.875, 0.875, 0.1346], ["Si", 0.9995, 0.0001, 0.0887], ["Si", 0.2478, 0.2563, 0.0919], ["Si", 0.9984, 0.5017, 0.0888], ["Si", 0.2501, 0.7503, 0.0876], ["Si", 0.4993, 0.001, 0.0896], ["Si", 0.7499, 0.2518, 0.0864], ["Si", 0.5031, 0.5006, 0.0877], ["Si", 0.7471, 0.7487, 0.0908], ["Si", 0.1307, 0.382, 0.0444], ["Si", 0.3734, 0.1343, 0.0489], ["Si", 0.1226, 0.8744, 0.0426], ["Si", 0.3794, 0.6279, 0.0416], ["Si", 0.6279, 0.3801, 0.0389], ["Si", 0.8779, 0.1261, 0.041], ["Si", 0.62, 0.869, 0.0452], ["Si", 0.8731, 0.6296, 0.0449], ["Si", 0.0357, 0.2327, 0.0001], ["Si", 0.2421, 0.0198, 0.0048], ["Si", 0.9769, 0.7677, 0.9976], ["Si", 0.2725, 0.4889, 0.9966], ["Si", 0.471, 0.2728, 0.0003], ["Si", 0.7683, 0.9683, 0.0033], ["Si", 0.52, 0.7322, 0.994], ["Si", 0.7402, 0.529, 0.9947], ["O", 0.2459, 0.4473, 0.5613], ["O", 0.7438, 0.3044, 0.5875], ["O", 0.8484, 0.4787, 0.7512], ["Y", 0.8914, 0.2046, 0.6271], ["O", 0.4864, 0.3024, 0.571], ["Y", 0.4877, 0.0198, 0.9276], ["O", 0.3631, 0.3717, 0.9827], ["O", 0.7513, 0.2785, 0.4986], ["O", 0.333, 0.9612, 0.9695], ["O", 0.5655, 0.6414, 0.7134], ["Y", 0.1684, 0.6072, 0.5368], ["O", 0.2847, 0.4037, 0.7801], ["O", 0.8787, 0.8788, 0.983], ["O", 0.7927, 0.2628, 0.6915], ["O", 0.6577, 0.7628, 0.4934], ["Y", 0.8849, 0.3815, 0.5411], ["O", 0.0581, 0.2638, 0.6684], ["O", 0.2275, 0.1739, 0.4874], ["O", 0.121, 0.619, 0.6052], ["O", 0.0138, 0.6929, 0.9544], ["O", 0.9796, 0.7552, 0.6577], ["O", 0.4625, 0.5141, 0.9064], ["O", 0.4866, 0.9938, 0.8514], ["Y", 0.6348, 0.1234, 0.7], ["O", 0.1372, 0.1219, 0.9827], ["O", 0.9729, 0.4804, 0.862], ["O", 0.6098, 0.113, 0.4699], ["Zr", 0.1353, 0.4328, 0.8249], ["Y", 0.1233, 0.1708, 0.9048], ["Zr", 0.44, 0.2997, 0.7664], ["Y", 0.471, 0.6491, 0.6423], ["Zr", 0.175, 0.7813, 0.6299], ["O", 0.0164, 0.3137, 0.5849], ["Zr", 0.5154, 0.799, 0.5339], ["O", 0.7164, 0.612, 0.8292], ["Y", 0.9626, 0.9193, 0.7031], ["O", 0.7686, 0.2323, 0.8085], ["O", 0.3082, 0.2008, 0.7236], ["Zr", 0.6189, 0.122, 0.8243], ["Zr", 0.5274, 0.6396, 0.7881], ["O", 0.8649, 0.8693, 0.4658], ["O", 0.3369, 0.4636, 0.6641], ["O", 0.2953, 0.7519, 0.499], ["O", 0.6203, 0.8024, 0.7768], ["O", 0.009, 0.3059, 0.7992], ["Zr", 0.7875, 0.7964, 0.8146], ["Y", 0.2996, 0.26, 0.5502], ["Y", 0.4024, 0.3211, 0.8971], ["Y", 0.68, 0.4598, 0.7037], ["O", 0.6601, 0.1184, 0.8897], ["Zr", 0.302, 0.9893, 0.8446], ["O", 0.6767, 0.7438, 0.6448], ["O", 0.6905, 0.9956, 0.9585], ["O", 0.5058, 0.2134, 0.953], ["Y", 0.9609, 0.096, 0.8113], ["O", 0.5083, 0.9141, 0.6911], ["O", 0.542, 0.5063, 0.4952], ["Y", 0.1462, 0.7528, 0.8075], ["O", 0.8262, 0.0806, 0.5711], ["O", 0.3187, 0.0621, 0.5644], ["O", 0.7478, 0.8101, 0.8829], ["Y", 0.9624, 0.3169, 0.7277], ["O", 0.3211, 0.1212, 0.8991], ["O", 0.8404, 0.5566, 0.6713], ["Y", 0.2531, 0.5488, 0.7261], ["O", 0.0281, 0.0013, 0.5041], ["O", 0.0354, 0.0958, 0.7331], ["O", 0.7674, 0.9879, 0.8244], ["Y", 0.8212, 0.425, 0.819], ["Y", 0.4191, 0.9843, 0.6201], ["Y", 0.1497, 0.4188, 0.6289], ["O", 0.4828, 0.2648, 0.8324], ["O", 0.3667, 0.3604, 0.4664], ["Zr", 0.7873, 0.9926, 0.8975], ["O", 0.2264, 0.5494, 0.9502], ["Zr", 0.4525, 0.3204, 0.6427], ["O", 0.5479, 0.1422, 0.6346], ["O", 0.0115, 0.4929, 0.5005], ["O", 0.7996, 0.5066, 0.946], ["Zr", 0.8302, 0.6736, 0.6183], ["O", 0.6326, 0.6328, 0.9812], ["O", 0.2391, 0.9594, 0.6678], ["O", 0.142, 0.0894, 0.8394], ["O", 0.9957, 0.0162, 0.6347], ["O", 0.4835, 0.7674, 0.9424], ["O", 0.8029, 0.5465, 0.5709], ["O", 0.5621, 0.9433, 0.5676], ["O", 0.2592, 0.9208, 0.7856], ["Zr", 0.9641, 0.6257, 0.72], ["O", 0.939, 0.084, 0.8874], ["Zr", 0.9576, 0.9521, 0.5714], ["O", 0.083, 0.5688, 0.7779], ["Y", 0.6421, 0.149, 0.56], ["O", 0.8356, 0.7604, 0.7403], ["O", 0.2943, 0.7063, 0.6769], ["Y", 0.6107, 0.4698, 0.5623], ["O", 0.8658, 0.8056, 0.5731], ["O", 0.2124, 0.593, 0.8548], ["O", 0.1366, 0.6316, 0.4578], ["O", 0.4792, 0.686, 0.8513], ["O", 0.2019, 0.3452, 0.8803], ["Y", 0.633, 0.6424, 0.8994], ["Y", 0.3324, 0.8559, 0.7255], ["O", 0.1005, 0.7692, 0.7318], ["Zr", 0.184, 0.1371, 0.6852], ["O", 0.2813, 0.2375, 0.6289], ["Y", 0.2365, 0.9635, 0.5142], ["O", 0.0788, 0.4906, 0.6955], ["O", 0.5547, 0.4564, 0.7724], ["O", 0.3547, 0.7982, 0.6002], ["O", 0.0121, 0.303, 0.9533], ["O", 0.2619, 0.8291, 0.8727], ["O", 0.3533, 0.6833, 0.7686], ["O", 0.5334, 0.3092, 0.7036], ["O", 0.5392, 0.1298, 0.7632], ["O", 0.5715, 0.4693, 0.6357], ["Y", 0.0127, 0.5051, 0.9301], ["O", 0.4372, 0.9409, 0.485], ["Zr", 0.3367, 0.6578, 0.8957], ["Zr", 0.6639, 0.812, 0.7082], ["O", 0.9645, 0.8421, 0.8152], ["O", 0.5313, 0.653, 0.5718], ["O", 0.1308, 0.8578, 0.5687], ["O", 0.7667, 0.9713, 0.7008]]}, "definitions": "The barrier for holes is the channel's valence edge less the insulator's, and that for electrons is the insulator's conduction edge less the channel's. By our own rule, the glass's valence edge passes over one filled level for every 20 anions, which in oxides usually puts it 0.2 to 0.7 eV under the highest, and with nitrogen can put it further. Its conduction edge passes over up to as many empty levels that are spread over fewer than ten atoms.", "run_times": ["r²SCAN and HSE06 on the channel's crystal in our DFT code (8 atoms): 26 s on 16 vCPUs (Intel Xeon).", "melt, quench and vibrations of the glass with PET-MAD, 6 runs (100 atoms): 1,414 to 1,990 s each on 4 vCPUs (AMD EPYC).", "r²SCAN relaxation of the glass in our DFT code, 6 runs (100 atoms): 198 to 527 s each on 16 vCPUs (AMD EPYC, Intel Xeon).", "levels of the glass in our DFT code, once with HSE06 and twice with dielectric-dependent PBE0, 6 runs (100 atoms): 188 to 588 s each on 16 vCPUs (AMD EPYC, Intel Xeon).", "melt and quench of the insulator on the channel with PET-MAD, 10 runs (212 atoms): 784 to 1,228 s each on 16 vCPUs (AMD EPYC, Intel Xeon).", "r²SCAN relaxation of the stack in our DFT code, 10 runs (212 atoms): 115 to 446 s each on 16 vCPUs (AMD EPYC, Intel Xeon)."]}